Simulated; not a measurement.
{"material": "Pnma BiCuS₂(001) on P4₂/ncm AuBr(001)", "family": "junctions of semiconductors and insulators", "design": {"substrate": "AuBr", "film": "BiCuS2", "fit": 1}, "method": "One abrupt interface between two stoichiometric slabs in vacuum, at 0 K, with the film strained to the substrate. Indices are on the axes of each space group's standard setting. Each crystal was relaxed beforehand in r²SCAN+rVV10 in VASP. The learned potential PET-MAD ranked its faces and endings, and with D3 chose the arrangement, and but for magnetic metals and some other magnets set the film's thinning and inner displacements and each slab's far face, which DFT holds as they are. r²SCAN+rVV10 in our DFT code (PAW, 480 eV, dipole correction) relaxed up to 6 Å on each side of the interface, and the same atoms of each slab alone, for up to three pairs of endings. The values are those of the pair with the highest work of separation less the cost of its two cuts, which is the potential's less what the bare slabs gain in DFT. Band edges are those of the unstrained bulk crystals in HSE06, plus any spin–orbit shift, lined up by the atoms' potentials in each slab's middle, and followed to the interface along any field there. The spin–orbit shifts of BiCuS₂ are HSE06's own, on that build. They're how far the whole zone's edges move, against the mean potential, when the coupling is turned on. The spin–orbit shifts of AuBr are from r²SCAN in VASP.", "check_against_measurements": {"summary": "The valence offsets were compared with published measurements on 103 pairs, whatever face was measured, and the conduction offsets on 40, many of them derived from measured gaps. They were 0.91 and 0.93 eV off (root mean square). Half of the valence offsets were within 0.38 eV, but 19 missed by over 1 eV, and the worst by 3.9 eV. Sorted afterwards, those with a face that is said to be made neutral by a partly filled plane, or with a warning of a field, did no better than predicting no change, and those with a gap of over 6 eV were about 1.2 eV off. The work and the dipole are unchecked. About a fifth of the library was added after this comparison: most of its magnets, ordered alloys and semimetals, every crystal of over 24 atoms, and those with Pr, Nd or a noble gas.", "properties": {"valence offset": {"bar": "missed, with a mean error in a change of 0.92 eV, against a bar of 0.35 and 1.76 for predicting no change", "least_change_taken_as_resolved": "0.95 eV"}, "conduction offset": {"bar": "missed, with a mean error in a change of 0.70 eV, against a bar of 0.35 and 1.42 for predicting no change", "least_change_taken_as_resolved": "0.95 eV"}}}, "warnings": ["Nothing tests how far the two crystals would react in time, or whether this interface could be grown. Other faces, endings or oxygen contents can give very different values."], "caution": "Some of these results are doubtful; see the notes after them.", "substrate": {"formula": "AuBr", "space_group": "P4_2/ncm", "lattice_lengths_A": [4.184, 4.184, 12.564], "face": "(001)", "cells_in_the_ending": 1, "outer_planes_before_relaxing": "Br, Au₂ at 2.0 Å", "on_the_relaxed_bare_face": "each element's outermost atom lies at a depth of 0.0 Å for Br and 2.0 Å for Au", "hse06_gap_eV": 2.5, "r2scan_rvv10_gap_without_spin_orbit_coupling_eV": 1.82, "spin_orbit_coupling_included": true, "bare_ionisation_energy_eV": 5.8, "bare_electron_affinity_eV": 3.3}, "film": {"formula": "BiCuS2", "space_group": "Pnma", "lattice_lengths_A": [6.179, 3.892, 14.384], "face": "(001)", "cells_in_the_ending": 1, "outer_planes_before_relaxing": "CuS, S at 1.2 Å, Bi at 1.7 Å", "on_the_relaxed_bare_face": "each element's outermost atom lies at a depth of 0.0 Å for S, 0.7 Å for Cu and 1.7 Å for Bi", "note": "The lattice lengths are the unstrained crystal's, and the bare levels the strained film's.", "hse06_gap_eV": 1.08, "r2scan_rvv10_gap_without_spin_orbit_coupling_eV": 0.73, "spin_orbit_coupling_included": true, "bare_ionisation_energy_eV": 5.94, "bare_electron_affinity_eV": 4.86}, "fit": "3 cells of BiCuS₂(001) on 4 of AuBr(001), with [100] along [110], in 70.0 Å² and 144 atoms; the film is strained by +1.4% and −4.2% in the plane and +1.1% along its normal", "values": {"valence_offset_eV": -0.05, "conduction_offset_eV": -1.47, "work_of_separation_J_per_m2": 0.21, "shortest_distance_across_A": 3.17, "interface_dipole_eV": 0.09, "alignment": "between types I and II, as the two valence edges are nearly level"}, "standard_errors": {}, "definitions": {"valence_offset_eV": "The film's valence edge less the substrate's.", "conduction_offset_eV": "The film's conduction edge less the substrate's.", "work_of_separation_J_per_m2": "The energy to part the interface into two relaxed slabs, with the film still strained.", "shortest_distance_across_A": "The shortest distance between an atom of the substrate and one of the film.", "interface_dipole_eV": "How far joining raises the film's levels against the substrate's, from where a common vacuum level puts them."}, "search": ["the learned potential PET-MAD, with D3's dispersion, relaxed 32 placings, and has a work of separation of 0.23 J/m² for this one", "AuBr ends, before relaxing and in one cell of its face, in Br, Au₂ at 2.0 Å", "BiCuS₂ ends, before relaxing and in one cell of its face, in CuS, S at 1.2 Å, Bi at 1.7 Å"], "other_endings": [], "bonding": "shortest distance across 3.17 Å (S–Br, the film's atom first); contacts within 1.17 times their covalent radii and 0.7 Å of both atoms' shortest: none", "structure": {"cell_A": [[4.184, 4.184, 0.0], [-8.367, 8.367, 0.0], [0.0, 0.0, 60.48]], "symbols": "Br Au Au Br Br Au Au Br Br Au Au Br Br Au Au Br Br Au Au Br Br Au Au Br Br Au Au Br Br Au Au Br Br Au Au Br Br Au Au Br Br Au Au Br Br Au Au Br S Cu S Bi Bi S Cu S S Cu S Bi Bi S Cu S S Cu S Bi Bi S Cu S S Cu S Bi Bi S Cu S S Cu S Bi Bi S Cu S S Cu S Bi Bi S Cu S S Cu S Bi Bi S Cu S S Cu S Bi Bi S Cu S S Cu S Bi Bi S Cu S S Cu S Bi Bi S Cu S S Cu S Bi Bi S Cu S S Cu S Bi Bi S Cu S", "substrate_atoms": 48, "positions_from_the_learned_potential_A": [[-4.18, 6.27, 6.93], [-3.14, 5.22, 8.93], [-1.04, 7.31, 8.93], [-2.09, 4.18, 10.91], [-4.18, 6.28, 13.21], [-1.05, 5.23, 15.2], [-3.14, 7.32, 15.2], [-2.09, 4.18, 17.19], [-4.17, 6.26, 19.32], [-3.14, 5.25, 21.33], [-1.05, 7.33, 21.55], [-2.16, 4.29, 23.37], [-4.18, 10.46, 6.93], [-3.14, 9.41, 8.93], [-5.23, 7.31, 8.93], [-2.09, 8.36, 10.91], [-4.18, 10.46, 13.21], [-1.05, 9.41, 15.2], [-3.14, 11.5, 15.2], [-2.09, 8.37, 17.19], [-4.19, 10.48, 19.59], [-3.11, 9.4, 21.55], [-5.19, 7.29, 21.31], [-2.09, 8.36, 23.58], [0.0, 2.09, 6.93], [-7.32, 9.41, 8.93], [-5.23, 11.5, 8.93], [-6.27, 8.36, 10.91], [0.0, 2.09, 13.21], [-5.23, 9.41, 15.2], [1.05, 3.14, 15.2], [-6.28, 8.37, 17.19], [0.0, 2.1, 19.5], [-7.29, 9.41, 21.46], [3.14, 3.16, 21.6], [-6.15, 8.28, 23.34], [0.0, 6.27, 6.93], [1.05, 5.22, 8.93], [-1.04, 3.13, 8.93], [2.09, 4.18, 10.91], [0.0, 6.28, 13.21], [-1.05, 1.05, 15.2], [-3.14, 3.14, 15.2], [2.09, 4.18, 17.19], [0.03, 6.26, 19.59], [1.07, 5.23, 21.6], [-1.04, 3.16, 21.48], [2.12, 4.2, 23.62], [0.61, 5.35, 53.55], [-2.1, 2.65, 52.85], [-0.07, 1.88, 52.31], [1.7, 3.66, 51.83], [-1.97, 2.8, 49.81], [-0.19, 4.56, 49.35], [1.63, 3.58, 48.27], [-0.97, 1.0, 48.15], [1.12, 3.09, 46.1], [-0.46, 1.49, 45.97], [-2.3, 2.44, 44.91], [0.11, 4.88, 44.4], [-0.36, 1.58, 42.58], [2.05, 4.01, 42.06], [0.21, 4.97, 41.0], [-1.38, 3.36, 40.88], [0.71, 5.45, 38.83], [-1.89, 2.87, 38.7], [-0.05, 1.92, 37.65], [1.73, 3.66, 37.13], [-1.99, 2.79, 35.31], [-0.21, 4.54, 34.79], [1.63, 3.58, 33.73], [-0.97, 1.0, 33.61], [1.12, 3.09, 31.56], [-0.46, 1.49, 31.44], [-2.3, 2.46, 30.39], [0.12, 4.89, 29.9], [-0.37, 1.6, 28.04], [2.05, 4.02, 27.47], [0.05, 4.8, 26.87], [-1.41, 3.24, 26.28], [-2.18, 8.14, 53.55], [-4.88, 5.44, 52.85], [-2.86, 4.67, 52.31], [-1.09, 6.45, 51.83], [-4.76, 5.59, 49.81], [-2.97, 7.35, 49.35], [-1.16, 6.37, 48.27], [-3.76, 3.79, 48.15], [-1.67, 5.88, 46.1], [-3.25, 4.28, 45.97], [-5.09, 5.23, 44.91], [-2.68, 7.67, 44.4], [-3.15, 4.37, 42.58], [-0.74, 6.8, 42.06], [-2.58, 7.76, 41.0], [-4.17, 6.15, 40.88], [-2.08, 8.24, 38.83], [-4.68, 5.66, 38.7], [-2.84, 4.71, 37.65], [-1.06, 6.45, 37.13], [-4.77, 5.58, 35.31], [-3.0, 7.32, 34.79], [-1.16, 6.37, 33.73], [-3.76, 3.79, 33.61], [-1.67, 5.88, 31.56], [-3.25, 4.28, 31.44], [-5.08, 5.25, 30.37], [-2.66, 7.68, 29.88], [-3.17, 4.39, 27.86], [-0.76, 6.81, 27.36], [-2.75, 7.59, 26.65], [-4.26, 6.07, 26.12], [-4.97, 10.93, 53.55], [-7.67, 8.23, 52.85], [-5.65, 7.46, 52.31], [-3.88, 9.23, 51.83], [-7.55, 8.38, 49.81], [-5.76, 10.14, 49.35], [-3.95, 9.16, 48.27], [-6.55, 6.58, 48.15], [-4.46, 8.67, 46.1], [-6.04, 7.07, 45.97], [-7.88, 8.02, 44.91], [-5.47, 10.46, 44.4], [-5.94, 7.16, 42.58], [-3.53, 9.59, 42.06], [-5.37, 10.54, 41.0], [-6.96, 8.94, 40.88], [-4.86, 11.03, 38.83], [-7.47, 8.45, 38.7], [-5.63, 7.5, 37.65], [-3.85, 9.24, 37.13], [-7.56, 8.37, 35.31], [-5.79, 10.11, 34.79], [-3.95, 9.16, 33.73], [-6.55, 6.58, 33.61], [-4.46, 8.67, 31.56], [-6.04, 7.07, 31.44], [-7.86, 8.03, 30.39], [-5.46, 10.46, 29.9], [-5.93, 7.15, 27.88], [-3.51, 9.56, 27.37], [-5.53, 10.38, 26.88], [-7.08, 8.92, 26.3]], "relaxed_positions_A": [[-4.18, 6.27, 6.93], [-3.14, 5.22, 8.93], [-1.04, 7.31, 8.93], [-2.09, 4.18, 10.91], [-4.18, 6.28, 13.21], [-1.05, 5.23, 15.2], [-3.14, 7.32, 15.2], [-2.09, 4.18, 17.19], [-4.17, 6.26, 19.31], [-3.15, 5.25, 21.32], [-1.05, 7.34, 21.53], [-2.16, 4.28, 23.36], [-4.18, 10.46, 6.93], [-3.14, 9.41, 8.93], [-5.23, 7.31, 8.93], [-2.09, 8.36, 10.91], [-4.18, 10.46, 13.21], [-1.05, 9.41, 15.2], [-3.14, 11.5, 15.2], [-2.09, 8.37, 17.19], [-4.2, 10.48, 19.58], [-3.11, 9.4, 21.52], [-5.19, 7.3, 21.3], [-2.08, 8.37, 23.55], [0.0, 2.09, 6.93], [-7.32, 9.41, 8.93], [-5.23, 11.5, 8.93], [-6.27, 8.36, 10.91], [0.0, 2.09, 13.21], [-5.23, 9.41, 15.2], [1.05, 3.14, 15.2], [-6.28, 8.37, 17.19], [0.0, 2.1, 19.49], [-7.3, 9.41, 21.45], [3.14, 3.16, 21.58], [-6.16, 8.28, 23.33], [0.0, 6.27, 6.93], [1.05, 5.22, 8.93], [-1.04, 3.13, 8.93], [2.09, 4.18, 10.91], [0.0, 6.28, 13.21], [-1.05, 1.05, 15.2], [-3.14, 3.14, 15.2], [2.09, 4.18, 17.19], [0.03, 6.26, 19.58], [1.08, 5.22, 21.58], [-1.04, 3.16, 21.46], [2.12, 4.19, 23.6], [0.61, 5.35, 53.57], [-2.1, 2.65, 52.87], [-0.07, 1.88, 52.32], [1.7, 3.66, 51.85], [-1.97, 2.8, 49.83], [-0.18, 4.56, 49.37], [1.63, 3.58, 48.29], [-0.97, 1.0, 48.16], [1.12, 3.09, 46.12], [-0.46, 1.49, 45.99], [-2.3, 2.44, 44.93], [0.11, 4.88, 44.41], [-0.36, 1.58, 42.6], [2.05, 4.01, 42.08], [0.21, 4.97, 41.02], [-1.38, 3.36, 40.9], [0.71, 5.45, 38.85], [-1.89, 2.87, 38.72], [-0.05, 1.92, 37.67], [1.73, 3.66, 37.15], [-1.99, 2.79, 35.33], [-0.21, 4.53, 34.81], [1.63, 3.58, 33.75], [-0.97, 1.0, 33.63], [1.12, 3.09, 31.58], [-0.46, 1.49, 31.46], [-2.3, 2.46, 30.38], [0.12, 4.89, 29.91], [-0.37, 1.59, 28.05], [2.05, 4.01, 27.48], [0.06, 4.8, 26.86], [-1.42, 3.25, 26.29], [-2.18, 8.14, 53.57], [-4.88, 5.44, 52.87], [-2.86, 4.67, 52.32], [-1.09, 6.44, 51.85], [-4.76, 5.59, 49.83], [-2.97, 7.35, 49.37], [-1.16, 6.37, 48.29], [-3.76, 3.79, 48.16], [-1.67, 5.88, 46.12], [-3.25, 4.28, 45.99], [-5.09, 5.23, 44.93], [-2.68, 7.67, 44.41], [-3.15, 4.37, 42.6], [-0.74, 6.8, 42.08], [-2.58, 7.75, 41.02], [-4.17, 6.15, 40.9], [-2.08, 8.24, 38.85], [-4.68, 5.66, 38.72], [-2.84, 4.71, 37.67], [-1.06, 6.45, 37.15], [-4.77, 5.58, 35.33], [-3.0, 7.32, 34.81], [-1.16, 6.37, 33.75], [-3.76, 3.79, 33.63], [-1.67, 5.88, 31.58], [-3.25, 4.28, 31.46], [-5.07, 5.25, 30.36], [-2.66, 7.68, 29.9], [-3.18, 4.39, 27.88], [-0.77, 6.8, 27.37], [-2.74, 7.59, 26.69], [-4.26, 6.07, 26.14], [-4.97, 10.93, 53.57], [-7.67, 8.23, 52.87], [-5.65, 7.46, 52.32], [-3.88, 9.23, 51.85], [-7.55, 8.38, 49.83], [-5.76, 10.14, 49.37], [-3.95, 9.16, 48.29], [-6.55, 6.58, 48.16], [-4.46, 8.67, 46.12], [-6.04, 7.07, 45.99], [-7.88, 8.02, 44.93], [-5.47, 10.46, 44.41], [-5.94, 7.16, 42.6], [-3.53, 9.59, 42.08], [-5.37, 10.54, 41.02], [-6.96, 8.94, 40.9], [-4.86, 11.03, 38.85], [-7.47, 8.45, 38.72], [-5.63, 7.5, 37.67], [-3.85, 9.24, 37.15], [-7.56, 8.37, 35.33], [-5.78, 10.11, 34.81], [-3.95, 9.16, 33.75], [-6.55, 6.58, 33.63], [-4.46, 8.67, 31.58], [-6.04, 7.07, 31.46], [-7.86, 8.03, 30.38], [-5.45, 10.46, 29.91], [-5.93, 7.15, 27.89], [-3.53, 9.56, 27.38], [-5.52, 10.39, 26.87], [-7.08, 8.91, 26.31]], "largest_force_eV_per_A": 0.016}, "notes_on_the_results": {"warnings": ["The calculated cell of AuBr differs in shape from its measured one by over 5%, so the fit and the strains may not be the real crystal's.", "The comparison with measurements had no search of the whole zone, and took every spin–orbit shift from r²SCAN, so it doesn't test how the edges of BiCuS₂ are found here."]}, "run_times": ["structure search with the learned potential PET-MAD and D3 (144 atoms): 208 s on 16 vCPUs (AMD EPYC).", "r²SCAN+rVV10 potentials and edges of a bulk crystal in our DFT code, 2 runs (8 to 16 atoms): 5 to 9 s each on 16 vCPUs (AMD EPYC).", "HSE06 band edges of a bulk crystal in our DFT code (8 atoms): 9 s on 16 vCPUs (AMD EPYC).", "HSE06 band edges of a bulk crystal in our DFT code (16 atoms): 8 s on 60 vCPUs (AMD EPYC).", "r²SCAN+rVV10 relaxation of a slab in our DFT code, 3 runs (48 to 144 atoms): 32 to 410 s each on 16 vCPUs (AMD EPYC, Intel Xeon).", "r²SCAN+rVV10 single point of a slab in our DFT code, 3 runs (48 to 144 atoms): 13 to 287 s each on 16 vCPUs (AMD EPYC, Intel Xeon).", "HSE06 band edges of AuBr, at listed points and over the zone, in our DFT code (8 atoms): 14 s on 16 vCPUs (AMD EPYC).", "HSE06 band edges of BiCuS₂, at listed points and over the zone, in our DFT code (16 atoms): 25 s on 16 vCPUs (AMD EPYC).", "HSE06 band edges of BiCuS₂ over the zone, without and with spin–orbit coupling, each started from r²SCAN, in our DFT code (16 atoms): 782 s on 16 vCPUs (Intel Xeon)."]}